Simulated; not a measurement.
{"formula": "V9O21(PO4)", "space_group": "I-4", "property": "band gap", "method": {"name": "HSE06, without phonons or spin–orbit coupling, but for the values that name the coupling", "program": "dft", "known_error": "In our tests on 150 semiconductors to which it gave 1 to 4 eV, HSE06 missed the measured gap by 0.3 eV on average, and was up to about 1 eV too narrow in ionic ones."}, "notes": ["Coordinates of k are in the reciprocal axes of the conventional cell."], "values": {"band_gap_eV": 1.87, "gap_type": "indirect", "valence_top_at": "zone-boundary point k = (0.5, 0.5, 0.5)", "conduction_bottom_at": "zone-boundary point k = (0.5, 0.5, 0)", "least_direct_gap_eV": 2.14, "least_direct_gap_at": "zone-boundary point k = (1, 0, 0)", "band_gap_with_spin_orbit_eV": 1.86}, "structure": {"cell": {"a": 14.941, "c": 3.56}, "sites": [["V", "2a", 0, 0, 0], ["V", "8g", 0.1138, 0.2119, 0.9853], ["V", "8g", 0.1138, 0.6663, 0.9817], ["P", "2c", 0, 0.5, 0.25], ["O", "2b", 0, 0, 0.5], ["O", "8g", 0.0192, 0.7156, 0.9837], ["O", "8g", 0.0476, 0.427, 0.478], ["O", "8g", 0.0536, 0.1149, 0.993], ["O", "8g", 0.1071, 0.2473, 0.4876], ["O", "8g", 0.1474, 0.6567, 0.5102], ["O", "8g", 0.1766, 0.782, 0.0184]], "relaxed_in": "r²SCAN", "starting_structure": "a calculated one from the Materials Project"}, "ground_state": {"method": "r²SCAN", "program": "dft", "energy_above_hull_meV_per_atom": 57, "band_gap_eV": 1.05, "magnetic_order": "none"}, "notes_on_the_results": {"notes": ["The gap with spin–orbit coupling is HSE06's, less the 0.01 eV that the coupling takes from the gap in r²SCAN on this structure."]}, "run_times": {"this_property": ["HSE06 single point with band energies (35 atoms, 40 k-points, bands at 4 k-points): 1.7 min on 16 vCPUs (AMD EPYC).", "r²SCAN+SOC single point with band energies (35 atoms, 40 k-points, with a search for the band edges over many further k-points): 1.8 min on 16 vCPUs (AMD EPYC).", "Together these used 57 vCPU-minutes.", "Of these, the runs added for a study of the band edges with spin–orbit coupling (methods run: r²SCAN+SOC) used 29 vCPU-minutes.", "A calculation may also rest on runs that weren't added for it."]}}